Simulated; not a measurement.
{"formula": "FePd8Ag2", "space_group": "C2/m", "property": "electric field gradients and quadrupole couplings", "method": {"name": "r²SCAN", "program": "our DFT code", "known_error": "In our tests on 74 crystals, none a known magnet or with a U, 83 quadrupole couplings lay typically 10% from the measured ones, but small ones can be far off, and in four salts with nearly degenerate d orbitals Fe's Mössbauer splittings were mostly 1.6 to 3 times too large."}, "notes": ["The gradients are for atoms at rest. Vzz is the tensor's principal value of largest size. A coupling is the size of eQVzz/h, for the isotope's tabulated quadrupole moment Q (Stone, IAEA, INDC(NDS)-0833, 2021). A site's number counts its element's sites in the structure's order.", "The gradients are those of the magnetic state, whose order, uneven filling of the orbitals or slight distortion can give a site a gradient or an asymmetry that the structure's symmetry forbids. Where it makes a site's atoms differ, the largest is given. An NQR line leaves out the hyperfine field of that order, which would split it.", "The remaining notes are on the crystal's structure and ground state.", "r²SCAN puts the magnetic metals Cr, Fe and Co too low in energy beside many of their compounds, so one that has been made can seem unstable, most of all where that element is among its competing phases.", "r²SCAN can give a metal moments that are too large, or that the real one lacks, and can choose the wrong order."], "caution": "Some of these results are doubtful; see the notes after them.", "structure": {"cell": {"a": 14.151, "b": 3.927, "c": 6.216, "beta": 105.46}, "sites": [["Fe", "2a", 0, 0, 0], ["Pd", "4i", 0.087, 0, 0.4411], ["Pd", "4i", 0.1776, 0, 0.9085], ["Pd", "4i", 0.369, 0, 0.8298], ["Pd", "4i", 0.4562, 0, 0.2707], ["Ag", "4i", 0.2738, 0, 0.3631]], "relaxed_in": "r²SCAN", "starting_structure": "a calculated one from the Alexandria database"}, "values": {"sites": {"Fe": {"Vzz_1e21_V_per_m2": 1.07, "asymmetry": 0.87}, "Pd1": {"Vzz_1e21_V_per_m2": 1.0, "asymmetry": 0.71, "Vzz_axis": "along its bonds to Fe and Pd", "isotope": "105Pd", "quadrupole_coupling_size_MHz": 16.0, "highest_NQR_line_MHz": 4.45}, "Pd2": {"Vzz_1e21_V_per_m2": 1.13, "asymmetry": 0.01, "Vzz_axis": "along a (along its bonds to Fe and Pd)", "isotope": "105Pd", "quadrupole_coupling_size_MHz": 18.1, "highest_NQR_line_MHz": 5.42}, "Pd3": {"Vzz_1e21_V_per_m2": -1.96, "asymmetry": 0.36, "Vzz_axis": "at 40° to its shortest bond (to Pd)", "isotope": "105Pd", "quadrupole_coupling_size_MHz": 31.3, "highest_NQR_line_MHz": 9.16}, "Pd4": {"Vzz_1e21_V_per_m2": 1.6, "asymmetry": 0.92, "Vzz_axis": "along b", "isotope": "105Pd", "quadrupole_coupling_size_MHz": 25.6, "highest_NQR_line_MHz": 6.85}, "Ag": {"Vzz_1e21_V_per_m2": -0.99, "asymmetry": 0.35}}}, "ground_state": {"method": "r²SCAN", "program": "our DFT code", "energy_above_hull_meV_per_atom": 17, "magnetic_order": "ferromagnetic"}, "notes_on_the_results": {"notes": ["At Pd1, a coarser mesh of k-points changes the gradient by 5%.", "At Pd2, a coarser mesh of k-points changes the gradient by 5%.", "By Löwdin's projections, Pd2's d orbitals hold 9.39 electrons, and dxy + dx²−y² − (dxz + dyz)/2 − dz² is +0.01, with z along the axis of Vzz; Pd3's d orbitals hold 9.38 electrons, and dxy + dx²−y² − (dxz + dyz)/2 − dz² is +0.02, with z along the axis of Vzz; Pd4's d orbitals hold 9.35 electrons, and dxy + dx²−y² − (dxz + dyz)/2 − dz² is +0.03, with z along the axis of Vzz. These counts move charge from anions to cations, so they compare only between sites with like neighbours, and to about 0.03 electron. A positive imbalance makes Vzz more positive, but uneven p orbitals, which aren't counted, often outweigh it.", "The gradient at Pd1, Pd2, Pd3 and Pd4 is what is left of large parts that cancel. In our repeats of gradients over 0.3 × 10²¹ V/m² that passed our other checks, our DFT code's and VASP's sizes differed by over a quarter at 3 of 36 sites of Pd and 12 of 55 of Pt.", "At Fe and Ag, a coarser mesh of k-points may change the gradient by up to a quarter, or by 0.04 × 10²¹ V/m² where it is small.", "Where the asymmetry is near 1, Vzz's sign and axis say little."]}, "run_times": {"this_property": ["Our DFT code, r²SCAN single point with electric field gradients, 2 runs (11 atoms, spin-polarised): 63 s (600 k-points) and 2.4 min (1,250 k-points) on 16 vCPUs (AMD EPYC).", "Our DFT code, r²SCAN single point (11 atoms, 600 k-points, spin-polarised): 84 s on 16 vCPUs (AMD EPYC).", "Together these used 77 vCPU-minutes."]}}